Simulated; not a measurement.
{"formula": "Sr3Ag4Al4", "space_group": "I-43m", "property": "optical response and colour of a metal", "method": {"name": "r²SCAN", "program": "dft", "known_error": "In our tests on 21 metals, its reflectance near 633 nm missed the measured one by 4 percentage points in the median, but by 19 to 28 in copper, TiN and AuAl₂, and in an earlier test by 38 in VN."}, "notes": ["The spectrum is that of independent particles, without local fields or spin–orbit coupling. The free electrons' damping isn't calculated, but taken as 0.1 eV. The transitions between bands are smeared by 0.1 eV, and their lifetimes, which would smooth peaks and dips, are left out.", "A reflectance is a flat surface's at normal incidence, and the colour is that of its mirror reflection in daylight. They and ε are means over polarisations. The film is free-standing and has that mean ε, and the sunlight is AM1.5G. The sphere is far smaller than the wavelength, and a value for a range is a mean over photon energy. The dip is the lowest clear local minimum from 390 to 750 nm, and its place is only rough.", "r²SCAN puts the filled d bands of Ag too high, so any transitions from them begin too low, in a true metal by some tenths of an eV.", "The lowest plasmon is taken as the first energy at which ε₁ rises through zero with an ε₂ under 2, or under 5 if that zero is sharp. The strongest peak of energy loss can lie far higher. Over 8 eV ε₁ often grazes zero, so the plasmon can be many eV wide, and another zero could have counted. Its energy hasn't been tested against measurement."], "values": {"unscreened_plasma_energy_of_free_electrons_eV": 2.58, "lowest_plasmon_eV": 10.53, "interband_onset_eV": null, "reflectance_percent": {"450 nm": 57, "550 nm": 61, "633 nm": 59, "650 nm": 58}, "permittivity_at_633_nm": {"ε1": -4.0, "ε2": 22}, "dip_in_reflectance": {"wavelength_nm": 400, "reflectance_percent": 47}, "interband_ε2": {"0.5 eV": 27, "0.75 eV": 40, "1 eV": 45, "1.25 eV": 28, "1.5 eV": 21, "2 eV": 21, "3 eV": 7.7, "5 eV": 3.9}, "plasmonic_quality_−ε1/ε2_at_633_nm": 0.19, "colour_CIELAB": {"L*": 82, "a*": -3, "b*": 3, "C*": 4}, "sunlight_absorbed_by_an_opaque_piece_percent": 41, "daylight_through_a_10_nm_film_percent": 24, "absorption_of_a_small_sphere_in_water_um2_per_um3": {"400 to 700 nm": 21, "700 to 1350 nm": 5.3}, "mean_interband_ε2_from_800_to_2500_nm": 33}, "structure": {"cell": {"a": 8.113}, "sites": [["Sr", "6b", 0, 0.5, 0.5], ["Ag", "8c", 0.1941, 0.1941, 0.1941], ["Al", "8c", 0.3752, 0.3752, 0.3752]], "relaxed_in": "r²SCAN", "starting_structure": "a calculated one from the Alexandria database"}, "ground_state": {"method": "r²SCAN", "program": "dft", "energy_above_hull_meV_per_atom": 23, "magnetic_order": "none"}, "notes_on_the_results": {"notes": ["The mean ε₁ first rises through zero at 0.49 eV, but with an ε₂ of 32 that is too damped to count as a plasmon. The lowest zero that is sharp, or has little loss, is the plasmon at 10.53 eV.", "Up to 8 eV, the mean ε₂ of the transitions between bands has a local peak of 45 at 1.0 eV. It is already over 1 at 0.3 eV, the lowest energy that is looked at, so no onset is given. A clear window, in which it stays under 1 just above the plasmon, is looked for only where the plasmon lies under 5 eV.", "The absorption of a small sphere of it in water has no strong, clear peak between 0.5 and 5 eV, but rises to 126 μm² per μm³ by 5 eV. The sphere's plasmon needs ε₁ near −3.5 and a small ε₂."]}, "run_times": {"this_property": ["r²SCAN single point with independent-particle optics (11 atoms, 6×6×6 k-mesh, 151 bands, k·p interpolation between the k-points): 69 s on 4 vCPUs (AMD EPYC)."]}}